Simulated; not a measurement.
{"material": "TiRuP", "structure_type": "space group P-62m", "space_group": "P-62m (189)", "method": "Plane-wave PAW DFT, on a perfect, fully ordered crystal. r²SCAN, PBEsol and RPBE each relaxed it at 0 K within its space group, and searched its primitive cell for a lower electronic or magnetic state. Each keeps its own lattice. The main method is r²SCAN, whose lattice and moments any further method takes, with no such search. Spin–orbit coupling is left out unless it's named. Each film or square line is a flawless single crystal at 295 K, with the bulk's bands, and with walls that are assumed to scatter every electron diffusely. Grain boundaries, liners, surface states and confinement are left out, so the narrowest widths only show that model's limit. It's solved in the relaxation-time approximation, in which each state takes the transport time of the nearest patch of the Fermi surface in the bulk's full Boltzmann solution for scattering by phonons. A mean is over 192 evenly spread orientations, as for long grains in series.", "lab_check": "This model passed its lab check on elemental metals' films. With diffuse faces the main method differed from 16 measured rises in resistivity of thin single-crystal films, of 6 elemental metals and nearly all from one laboratory, by 39% on average (12 too low), where our limit for passing is 50%, and gave about half of the one magnet's. It differed from 12 less certain values by a factor of 1.5 on average. An earlier study of this model missed a stricter limit on more films. Lines are unchecked. No compound has a firm check.", "conventional_cell_by_method": {"r²SCAN": {"a_A": 6.2235, "c_A": 3.6632}, "PBEsol": {"a_A": 6.201, "c_A": 3.6284}, "RPBE": {"a_A": 6.293, "c_A": 3.6902}}, "primitive_cell_in_r²SCAN": {"vectors_A": [[6.2235, 0.0, 0.0], [-3.1117, 5.3897, 0.0], [0.0, 0.0, 3.6632]], "fractional_sites": [["Ti", 0.4172, 0.0, 0.0], ["Ti", 0.0, 0.4172, 0.0], ["Ti", 0.5828, 0.5828, 0.0], ["Ru", 0.7489, 0.0, 0.5], ["Ru", 0.0, 0.7489, 0.5], ["Ru", 0.2511, 0.2511, 0.5], ["P", 0.0, 0.0, 0.0], ["P", 0.3333, 0.6667, 0.5], ["P", 0.6667, 0.3333, 0.5]]}, "doubts": ["Some of these results are doubtful; see the notes after them."], "largest_difference_from_a_fuller_solution_on_the_Cartesian_axes_at_5_to_20_nm_percent": {"RPBE": 0.5}, "widths_nm": [2, 3, 4, 5, 7, 10, 15, 20, 30, 50], "mean_resistivity_uohm_cm": {"RPBE": {"bulk": 599.0, "film": [661.0, 639.0, 629.0, 622.0, 616.0, 610.0, 607.0, 605.0, 603.0, 601.0], "line": [720.0, 678.0, 658.0, 646.0, 632.0, 622.0, 614.0, 610.0, 607.0, 603.0]}}, "least_and_most_of_the_orientations_tried_in_RPBE_uohm_cm": {"film": {"5 nm": [202.0, 837.0], "10 nm": [200.0, 818.0], "20 nm": [199.0, 808.0]}, "line": {"5 nm": [206.0, 864.0], "10 nm": [202.0, 831.0], "20 nm": [200.0, 815.0]}}, "by_top_face_in_RPBE_uohm_cm": {"(0001), with the current along [11-20]": {"film": {"5 nm": 837.0, "10 nm": 818.0, "20 nm": 808.0}, "line": {"5 nm": 863.0, "10 nm": 830.0, "20 nm": 815.0}}, "(0001), with the current at right angles to [11-20]": {"film": {"5 nm": 837.0, "10 nm": 818.0, "20 nm": 808.0}, "line": {"5 nm": 863.0, "10 nm": 830.0, "20 nm": 815.0}}, "(10-10), with the current along [0001]": {"film": {"5 nm": 202.0, "10 nm": 200.0, "20 nm": 199.0}, "line": {"5 nm": 206.0, "10 nm": 202.0, "20 nm": 200.0}}, "(10-10), with the current at right angles to [0001]": {"film": {"5 nm": 825.0, "10 nm": 812.0, "20 nm": 806.0}, "line": {"5 nm": 863.0, "10 nm": 831.0, "20 nm": 815.0}}, "(11-20), with the current along [0001]": {"film": {"5 nm": 202.0, "10 nm": 200.0, "20 nm": 199.0}, "line": {"5 nm": 206.0, "10 nm": 202.0, "20 nm": 200.0}}, "(11-20), with the current at right angles to [0001]": {"film": {"5 nm": 825.0, "10 nm": 812.0, "20 nm": 806.0}, "line": {"5 nm": 863.0, "10 nm": 831.0, "20 nm": 815.0}}, "(10-11), with the current along [-12-10]": {"film": {"5 nm": 834.0, "10 nm": 816.0, "20 nm": 808.0}, "line": {"5 nm": 864.0, "10 nm": 831.0, "20 nm": 815.0}}, "(10-11), with the current at right angles to [-12-10]": {"film": {"5 nm": 639.0, "10 nm": 624.0, "20 nm": 617.0}, "line": {"5 nm": 658.0, "10 nm": 634.0, "20 nm": 622.0}}}, "no_result": {"r²SCAN": "Its harmonic phonons have imaginary modes, of up to 3.9i meV, beside which the resistivity has no converged value. With any such modes left out, the bulk's mean came to 550 µΩ cm at 295 K, which may be far off.", "PBEsol": "Its harmonic phonons have imaginary modes, of up to 3.9i meV, beside which the resistivity has no converged value. With any such modes left out, the bulk's mean came to 339 µΩ cm at 295 K, which may be far off.", "r²SCAN with spin–orbit coupling": "Its harmonic phonons have imaginary modes, of up to 3i meV, beside which the resistivity has no converged value. With any such modes left out, the bulk's mean came to 573 µΩ cm at 295 K, which may be far off."}, "mean_resistivity_of_a_10_nm_line": {"over_copper's_in_the_same_functional": {"RPBE": 71.7}}, "mean_resistivity_of_a_5_nm_line": {"over_copper's_in_the_same_functional": {"RPBE": 41.8}}, "notes_on_the_results": {"doubts": ["In PBEsol and RPBE the program warned that its phonons hadn't converged with their meshes.", "Its lattice has imaginary harmonic phonons at 295 K in r²SCAN, PBEsol and r²SCAN with spin–orbit coupling, of up to 3.9i meV. Whether the real crystal keeps this structure wasn't calculated.", "By 295 K its mean free path is as short as 0.36 nm, or a few atomic spacings, where the Boltzmann equation is unreliable."]}, "run_times": ["r²SCAN relaxation of the crystal, with a search for lower electronic states, in the DFT code (9 atoms): 158 s on 32 vCPUs (Intel Xeon).", "PBEsol relaxation of the crystal, with a search for lower electronic states, in the DFT code (9 atoms): 35 s on 32 vCPUs (AMD EPYC).", "RPBE relaxation of the crystal, with a search for lower electronic states, in the DFT code (9 atoms): 47 s on 32 vCPUs (AMD EPYC).", "r²SCAN phonons and phonon-limited resistivity, in the DFT code (9 atoms): 1,362 s on 32 vCPUs (AMD EPYC).", "PBEsol phonons and phonon-limited resistivity, in the DFT code (9 atoms): 839 s on 32 vCPUs (AMD EPYC).", "RPBE phonons and phonon-limited resistivity, in the DFT code (9 atoms): 983 s on 32 vCPUs (AMD EPYC).", "r²SCAN with spin–orbit coupling phonons and phonon-limited resistivity, in the DFT code (9 atoms): 26,816 s on 32 vCPUs (AMD EPYC 9755)."]}